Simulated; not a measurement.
{"formula": "CsTlGeSeS2", "space_group": "C2/m", "property": "Bader charges", "method": {"name": "r²SCAN+rVV10, with Bader's analysis of the density", "program": "our DFT code", "known_error": "In our tests on over 100 crystals, our DFT code's and VASP's mean charges of an element differed by 0.01 e in the median, and by about 0.3 e at most, in perchlorates, where our DFT code's match a calculation with all the electrons."}, "notes": ["Sites are numbered by element in the order of the structure's list, and are given only where an element's atoms differ by 0.05 e or more.", "A Bader charge is not an oxidation state: in a salt it's usually smaller, and in an alloy it also counts how the atoms share the space.", "Our own script averages the atoms' charges, and gives any maximum of the density on a bond between two like atoms of a non-metal or metalloid to those atoms.", "The values leave out spin–orbit coupling.", "The remaining notes are on the crystal's structure and ground state.", "The gap in r²SCAN+rVV10 is typically 20 to 30% too narrow, by our tests."], "values": {"mean_charges_e": {"Cs": 0.82, "Tl": 0.58, "Ge": 1.3, "Se": -0.82, "S": -0.94}, "charges_of_unlike_sites_e": {"S1": -0.9, "S2": -0.98}, "mean_basin_volumes_Å3": {"Cs": 37.6, "Tl": 32.8, "Ge": 13.7, "Se": 37.5, "S": 32.0}}, "structure": {"cell": {"a": 13.575, "b": 6.908, "c": 9.971, "beta": 127.42}, "sites": [["Cs", "4i", 0.2142, 0, 0.843], ["Tl", "4i", 0.4074, 0, 0.6178], ["Ge", "4i", 0.1185, 0, 0.1889], ["Se", "4i", 0.1172, 0, 0.4189], ["S", "4g", 0, 0.2415, 0], ["S", "4i", 0.3044, 0, 0.2578]], "relaxed_in": "r²SCAN+rVV10", "starting_structure": "a calculated one from the Open Quantum Materials Database"}, "ground_state": {"method": "r²SCAN+rVV10", "program": "our DFT code", "energy_above_hull_meV_per_atom": 0, "magnetic_order": "none"}, "notes_on_the_results": {"notes": ["The remaining notes are on the crystal's structure and ground state.", "The crystal's relaxation began in space group P-1 with 12 atoms in the primitive cell, and ended within 0.03 Å of the higher symmetry of space group C2/m."]}, "run_times": {"this_property": ["Our DFT code, r²SCAN+rVV10 single point with Bader charges (12 atoms, 120 k-points): 22 s on 16 vCPUs (Intel Xeon)."]}}